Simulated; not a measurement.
{"formula": "Ca3Au2Zn2As4", "space_group": "P-3m1", "property": "electric field gradients and quadrupole couplings", "method": {"name": "r²SCAN", "program": "dft", "known_error": "These runs use's own PAW data, which differ from the ground state's."}, "notes": ["The gradients are for atoms at rest. Vzz is the tensor's principal value of largest size. A coupling is the size of eQVzz/h, for the isotope's tabulated quadrupole moment Q (Stone, IAEA, INDC(NDS)-0833, 2021). A site's number counts its element's sites in the structure's order.", "Spin–orbit coupling is left out, which can move the gradients at and beside Au. In our tests it moved some heavy elements' by next to nothing, and Bi's in Bi₂Se₃ by over half."], "caution": "Some of these results are doubtful; see the notes after them.", "values": {"sites": {"Ca1": {"Vzz_1e21_V_per_m2": 0.01}, "Ca2": {"Vzz_1e21_V_per_m2": 0.07, "asymmetry": 0.0, "isotope": "43Ca", "quadrupole_coupling_size_MHz": 0.074, "highest_NQR_line_MHz": 0.016}, "Au": {"Vzz_1e21_V_per_m2": 45.9, "asymmetry": 0.0, "Vzz_axis": "along c", "isotope": "197Au", "quadrupole_coupling_size_MHz": 608, "highest_NQR_line_MHz": 304}, "Zn": {"Vzz_1e21_V_per_m2": -1.46, "asymmetry": 0.0, "isotope": "67Zn", "quadrupole_coupling_size_MHz": 4.29, "highest_NQR_line_MHz": 1.29}, "As1": {"Vzz_1e21_V_per_m2": -5.02, "asymmetry": 0.0, "isotope": "75As", "quadrupole_coupling_size_MHz": 37.8, "highest_NQR_line_MHz": 18.9}, "As2": {"Vzz_1e21_V_per_m2": -13.9, "asymmetry": 0.0, "isotope": "75As", "quadrupole_coupling_size_MHz": 104, "highest_NQR_line_MHz": 52.2}}}, "structure": {"cell": {"a": 4.332, "c": 14.865}, "sites": [["Ca", "1a", 0, 0, 0], ["Ca", "2c", 0, 0, 0.2714], ["Au", "2d", "1/3", "2/3", 0.1365], ["Zn", "2d", "1/3", "2/3", 0.5621], ["As", "2d", "1/3", "2/3", 0.3901], ["As", "2d", "1/3", "2/3", 0.8646]], "relaxed_in": "r²SCAN", "starting_structure": "a calculated one, made by putting other elements into a structure from the Materials Project or the Crystallography Open Database and relaxing it with the learned potential PET-OMat"}, "ground_state": {"method": "r²SCAN", "program": "dft", "energy_above_hull_meV_per_atom": 22, "magnetic_order": "none"}, "notes_on_the_results": {"notes": ["By Löwdin's projections in the DFT code, Au's d orbitals hold 9.64 electrons, and dxy + dx²−y² − (dxz + dyz)/2 − dz² is −0.07, with z along the axis of Vzz. These counts move charge from anions to cations, so they compare only between sites with like neighbours, and to about 0.03 electron. A positive imbalance makes Vzz more positive, but uneven p orbitals, which aren't counted, often outweigh it.", "The gradient at Au is less sure than the known error says. Those of linear gold(I) were 11 to 38% too small, and those of square-planar gold(III) up to 1.9 mm/s off, most of all where the measured one is near zero.", "At Ca1, Ca2, Zn, As1 and As2, a coarser mesh of k-points may change the gradient by up to a quarter, or by 0.04 × 10²¹ V/m² where it is small.", "At Ca1 the asymmetry comes out as 0.00, and 43Ca's coupling and highest NQR line as 0.0087 and 0.0019 MHz. Only Vzz is given as a value, and it shows only that the gradient is near zero, since in a metal so small a one may be mostly the k-mesh's noise.", "The remaining notes are on the crystal's structure and ground state.", "The ground state's bands, in r²SCAN, touch or overlap only slightly, and that functional can close a real gap."]}, "run_times": {"this_property": ["r²SCAN single point with electric field gradients (11 atoms, 972 k-points): 2.0 min on 4 vCPUs (Intel Xeon).", "r²SCAN single point with electric field gradients on a coarser k-mesh as a check (11 atoms, 576 k-points): 43 s on 4 vCPUs (Intel Xeon).", "r²SCAN single point (11 atoms, 576 k-points): 18 s on 16 vCPUs (AMD EPYC).", "Together these used 16 vCPU-minutes."]}}